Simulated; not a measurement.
{"formula": "AgInTe2", "space_group": "R3m", "property": "band gap", "method": {"name": "HSE06, without phonons or spin–orbit coupling, but for the values that name the coupling", "program": "dft", "known_error": "In our tests HSE06 closed several narrow gaps, of up to 0.3 eV, and an optical one of 0.75 eV. A zero can also be false where the real crystal has a lower symmetry."}, "notes": ["The calculation keeps the crystal's symmetry, so it could miss a gap that needs orbitals or charges to order, or atoms to pair.", "The remaining notes are on the crystal's structure and ground state.", "r²SCAN+rVV10 puts Cu's and Ag's filled d levels too high, so such a compound's gap is typically 0.6 to 1.1 eV too narrow, and can close."], "structure": {"cell": {"a": 4.592, "c": 22.059}, "sites": [["Ag", "3a", 0, 0, 0], ["In", "3a", 0, 0, 0.4811], ["Te", "3a", 0, 0, 0.3582], ["Te", "3a", 0, 0, 0.8691]], "relaxed_in": "r²SCAN+rVV10", "starting_structure": "a calculated one from the Alexandria database"}, "values": {"band_gap_eV": 0.0, "band_gap_with_spin_orbit_eV": 0.0}, "measured": ["Measured on AgInTe2 (I-42d): band gap 0.96 eV.", "Measured on AgInTe2 (chalcopyrite, I-42d): band gap 0.96 eV."], "ground_state": {"method": "r²SCAN+rVV10", "program": "dft", "energy_above_hull_meV_per_atom": 63, "band_gap_eV": 0.0, "band_gap_with_spin_orbit_eV": 0.0, "magnetic_order": "none"}, "notes_on_the_results": {"notes": ["The bands touch, cross or nearly do, so any gap is under 0.05 eV.", "The band edges aren't followed once the gap has closed, so how far the bands overlap or have crossed is unknown.", "When HSE06 is made self-consistent with spin–orbit coupling, any gap is still under 0.05 eV.", "The remaining notes are on the crystal's structure and ground state.", "The crystal lies 63 meV per atom above another structure of this formula, a measured one (COD 1509412) in space group I-42d."]}, "run_times": {"this_property": ["HSE06 single point with band energies (4 atoms, 108 k-points, bands at 6 k-points): 75 s on 16 vCPUs (AMD EPYC).", "HSE06 single point (4 atoms, 108 k-points): 22 s on 16 vCPUs (AMD EPYC).", "HSE06+SOC single point with band energies (4 atoms, 108 k-points, bands at 2 k-points): 3.2 min on 16 vCPUs (AMD EPYC).", "Together these used 77 vCPU-minutes."]}}